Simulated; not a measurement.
{"formula": "V2CrMn", "space_group": "P4/mmm", "property": "magnetic ordering temperature, exchange couplings and magnons", "method": {"name": "r²SCAN linear response, with a classical Monte Carlo", "program": "The DFT code and UppASD 6.0.2"}, "notes": ["The spins are turned slightly, with all the electrons free to relax, and the energy is mapped on E = −Σ J e·e over pairs of unit vectors, so a positive J favours parallel spins.", "The Curie–Weiss temperature is much rougher than an ordering temperature, and can have the wrong sign where couplings compete.", "A coupling's neighbours are the number of such pairs that an atom of its first site has, on average.", "The remaining notes are on the crystal's structure and ground state.", "r²SCAN puts the magnetic metals Cr, Fe and Co too low in energy beside many of their compounds, so one that has been made can seem unstable, most of all where that element is among its competing phases.", "r²SCAN can give a metal moments that are too large, or that the real one lacks, and can choose the wrong order."], "caution": "Some of these results are doubtful; see the notes after them.", "structure": {"cell": {"a": 2.942, "c": 5.872}, "sites": [["V", "2g", 0, 0, 0.2493], ["Cr", "1c", 0.5, 0.5, 0], ["Mn", "1d", 0.5, 0.5, 0.5]], "relaxed_in": "r²SCAN", "starting_structure": "a calculated one from the Open Quantum Materials Database"}, "values": {"curie_temperature_K": 1990, "mean_field_temperature_K": 2830, "curie_weiss_temperature_K": -6300, "model_keeps_the_order": true, "magnon_bandwidth_meV": 891, "spin_wave_stiffness_meV_Å2": 7510, "exchange_stiffness_pJ_per_m": 39, "mean_spins_with_what_they_induce_μB": {"V": 1.64, "Cr": 1.86, "Mn": 2.06}, "chief_couplings": [{"pair": "V–Cr", "distance_Å": 2.54, "neighbours": 4, "spins": "opposed", "J_meV": -121.3}, {"pair": "V–Mn", "distance_Å": 2.55, "neighbours": 4, "spins": "opposed", "J_meV": -129.9}, {"pair": "V–Mn", "distance_Å": 4.88, "neighbours": 12, "spins": "opposed", "J_meV": -7.6}, {"pair": "Cr–Mn", "distance_Å": 2.94, "neighbours": 2, "spins": "parallel", "J_meV": -24.3}, {"pair": "Cr–Mn", "distance_Å": 4.16, "neighbours": 8, "spins": "parallel", "J_meV": -16.2}, {"pair": "V–V", "distance_Å": 2.94, "neighbours": 5, "spins": "parallel", "J_meV": -46.8}, {"pair": "V–V", "distance_Å": 2.94, "neighbours": 1, "spins": "parallel", "J_meV": -30.9}, {"pair": "V–V", "distance_Å": 4.16, "neighbours": 8, "spins": "parallel", "J_meV": -8.9}, {"pair": "V–V", "distance_Å": 4.16, "neighbours": 4, "spins": "parallel", "J_meV": -4.9}, {"pair": "Cr–Cr", "distance_Å": 2.94, "neighbours": 4, "spins": "parallel", "J_meV": -12.9}, {"pair": "Mn–Mn", "distance_Å": 2.94, "neighbours": 4, "spins": "parallel", "J_meV": -33.9}, {"pair": "Mn–Mn", "distance_Å": 4.16, "neighbours": 4, "spins": "parallel", "J_meV": -22.3}]}, "ground_state": {"method": "r²SCAN", "program": "dft", "energy_above_hull_meV_per_atom": 6, "magnetic_order": "ferrimagnetic"}, "notes_on_the_results": {"notes": ["In this calculation it is a metal.", "All of one atom's couplings add up to: V +711, Cr +745, Mn +761 meV. In such a sum each counts as positive where it favours this order. The model fades them out between 12 and 24 Å, and each sum is of the faded ones, though the chief couplings are given whole. In the model, parallel spins lie 1190 meV per spin above this order, with the structure held.", "In the model this order is stable against every small turn, so no spiral, canting or other order lies lower.", "Couplings that oppose this order cancel 40% of those that favour it. The Monte Carlo's figure is sensitive to errors in that share. In a ferrimagnet the Curie–Weiss temperature describes only the susceptibility far above the transition, and says little about the transition itself.", "The magnons are from linear spin-wave theory without anisotropy. The higher magnons would be broadened by the electrons' spin flips.", "The response is on a k-mesh of 1,728 points, with a smearing of 0.1 eV.", "A metal's distant couplings converge slowly. In our test on 142 metals of up to 16 atoms, by the force theorem, a k-mesh 1.5 times as fine, with the couplings faded out by 36 Å, changed the mean-field temperature by a median 1%. It changed those stiffnesses and magnon speeds that we would give as values by a median 3%, and one in ten by over 14%, and it reversed the order's stability against small turns in 9 of the metals.", "The remaining notes are on the crystal's structure and ground state.", "The crystal lies 6 meV per atom above another structure of this formula, one from the Materials Project in space group Fm-3m."]}, "run_times": {"this_property": ["r²SCAN single point (4 atoms, 294 k-points, spin-polarised, light settings): 4 s on 4 vCPUs (AMD EPYC).", "r²SCAN single point with exchange couplings (4 atoms, 1,728 k-points, spin-polarised): 11 min on 4 vCPUs (Intel Xeon).", "UppASD, classical Heisenberg Monte Carlo temperature scan with the model's ground state and spin waves (4 spins and 9,144 couplings per cell, supercells of some thousands of spins): 18 min on 4 vCPUs (Intel Xeon).", "Together these used 2.0 vCPU-hours."]}}